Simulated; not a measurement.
{"formula": "Zn2GeO4", "space_group": "P4_122", "property": "piezoelectric response", "method": {"name": "r²SCAN, from the Berry phases and stresses of strained cells, the Born charges and the vibrations at Γ, at 0 K", "program": "dft", "known_error": "In our tests of r²SCAN on three crystals like wurtzite, d₃₃ was 2 to 20% from the measured one, and a soft crystal's coefficients, or those whose electrons' and atoms' parts largely cancel, can be much further off."}, "notes": ["The coefficients are the independent ones of one domain, in Voigt's notation, with x along a and y in the plane of a and b. e is for a held strain, and d for a free crystal. Both change sign in the inverted crystal.", "The remaining notes are on the crystal's structure and ground state.", "The gap of an oxide of Zn, Cd, In or tetravalent Sn in r²SCAN is often half the real one."], "caution": "Some of these results are doubtful; see the notes after them.", "values": {"largest_longitudinal_e_C_per_m2": 0.0, "largest_longitudinal_d_pC_per_N": 0.0, "largest_shear_d_pC_per_N": 0.1, "size_of_hydrostatic_d_pC_per_N": 0.0, "largest_longitudinal_g_mV_m_per_N": 0.0, "largest_thickness_coupling_k2_percent": 0.0, "largest_shear_thickness_coupling_k2_percent": 0.0, "largest_clamped_film_e31f_C_per_m2": 0.01, "largest_harvesting_figure_GPa": 0.0, "e_C_per_m2": {"e14": 0.01}, "d_pC_per_N": {"d14": 0.1}, "elastic_constants_GPa": {"C11": 318, "C12": 104, "C13": 153, "C33": 238, "C44": 105, "C66": 50.5}}, "structure": {"cell": {"a": 5.935, "c": 8.256}, "sites": [["Zn", "4a", 0, 0.2427, 0], ["Zn", "4c", 0.2513, 0.2513, 0.375], ["Ge", "4b", 0.5, 0.2476, 0], ["O", "8d", 0.0326, 0.271, 0.7466], ["O", "8d", 0.2707, 0.4816, 0.9805]], "relaxed_in": "r²SCAN", "starting_structure": "a calculated one from the Open Quantum Materials Database"}, "ground_state": {"method": "r²SCAN", "program": "dft", "energy_above_hull_meV_per_atom": 0, "magnetic_order": "none"}, "notes_on_the_results": {"notes": ["Its symmetry allows a shear response alone, and no longitudinal one. Of e₁₄, 0.00 comes from the electrons with the atoms held, and +0.01 from the atoms' shifts.", "A plate's most nearly longitudinal thickness vibration has a coupling k² of under 0.1%, however the plate is cut. A shear thickness vibration's k² is under 0.1% in any cut.", "In a film that its substrate holds in the plane, the transverse coefficient e₃₁,f, which is the charge on its faces for a stretch in the plane, is up to 0.01 C/m² in size, with the film's normal along (x, y, z) = (0.36, 0.93, 0.12). The harvesting figure e₃₁,f²/ε is under 0.1 GPa.", "The largest shear coefficient of any cut is 0.1 pC/N in size, with the field along any direction normal to c, and the shear in the plane normal to the field. The crystal isn't polar, so an equal pressure on all sides gives no polarisation.", "No total e here reaches 0.1 C/m², and two programs' values can differ by 0.02 C/m², so e and the figures that follow from it are rough."]}, "run_times": {"this_property": ["r²SCAN DFPT Γ-point phonons, permittivity and Born charges with their ground state (28 atoms, 64 k-points, further k-points of its own for the field's response): 2.4 min on 16 vCPUs (AMD EPYC).", "r²SCAN single point with Berry-phase polarisation, 3 runs (28 atoms, 75 k-points): 22 to 36 s each on 4 vCPUs, summing to 87 s.", "r²SCAN single point with Berry-phase polarisation, 2 runs (28 atoms, 75 k-points): 10 to 11 s each on 16 vCPUs (AMD EPYC).", "Together these used 50 vCPU-minutes."]}}